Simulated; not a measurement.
{"formula": "Hf2Ni9Ga", "space_group": "P4/mmm", "property": "Bader charges", "method": {"name": "r²SCAN, with Bader's analysis of the density", "program": "our DFT code", "known_error": "In our tests on over 100 crystals, our DFT code's and VASP's mean charges of an element differed by 0.01 e in the median, and by about 0.3 e at most, in perchlorates, where our DFT code's match a calculation with all the electrons."}, "notes": ["Sites are numbered by element in the order of the structure's list, and are given only where an element's atoms differ by 0.05 e or more.", "A Bader charge is not an oxidation state: in a salt it's usually smaller, and in an alloy it also counts how the atoms share the space.", "Our own script averages the atoms' charges, and gives any maximum of the density on a bond between two like atoms of a non-metal or metalloid to those atoms.", "Electrons between the atoms, as in an electride, count as an atom's unless the density has a maximum there.", "The values leave out spin–orbit coupling.", "The remaining notes are on the crystal's structure and ground state.", "r²SCAN can give a metal moments that are too large, or that the real one lacks, and can choose the wrong order."], "caution": "The crystal's structure or ground state is in some doubt; see the notes after the results.", "structure": {"cell": {"a": 3.661, "c": 10.805}, "sites": [["Hf", "2g", 0, 0, 0.3265], ["Ni", "1c", 0.5, 0.5, 0], ["Ni", "2e", 0, 0.5, 0.5], ["Ni", "2h", 0.5, 0.5, 0.3275], ["Ni", "4i", 0, 0.5, 0.1552], ["Ga", "1a", 0, 0, 0]], "relaxed_in": "r²SCAN", "starting_structure": "a calculated one from the Alexandria database"}, "values": {"mean_charges_e": {"Hf": 1.59, "Ni": -0.4, "Ga": 0.44}, "charges_of_unlike_sites_e": {"Ni1": -0.13, "Ni2": -0.52, "Ni3": -0.53, "Ni4": -0.35}, "mean_basin_volumes_Å3": {"Hf": 11.8, "Ni": 12.2, "Ga": 11.1}}, "ground_state": {"method": "r²SCAN", "program": "our DFT code", "energy_above_hull_meV_per_atom": 10, "magnetic_order": "ferromagnetic", "kind_of_order_is_decided_in_this_method": false}, "notes_on_the_results": {"notes": ["The remaining notes are on the crystal's structure and ground state.", "The magnetic order is undecided, since the lowest states are too close to rank with confidence."]}, "run_times": {"this_property": ["Our DFT code, r²SCAN single point with Bader charges (12 atoms, 784 k-points, spin-polarised): 2.1 min on 16 vCPUs (Intel Xeon)."]}}